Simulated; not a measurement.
{"formula": "La3S4", "space_group": "I-43d", "property": "the elastic constants, and the bulk, shear and Young's moduli, in HSE06", "method": {"name": "small strains in HSE06, starting from the crystal as relaxed in HSE06", "program": "dft", "run_in": "HSE06", "as_run": ["The DFT code strained the relaxed crystal in HSE06. Its stresses are corrected for a coarse k-mesh by runs of r²SCAN. r²SCAN has next to no gap there, so a second coarse mesh checks that correction."], "in_general": "The crystal is relaxed in HSE06, with D3 dispersion if its ground state is in HSE06+D3 or has layers, chains or molecules, and strained slightly along each independent direction, in its magnetic order. Each cell's atoms are relaxed on a coarse k-mesh, and r²SCAN's change of stress on a fine one corrects for that, except in magnetic, correlated or nearly gapless insulators. The moduli are Hill's means at 0 K. The DFT code relaxes the crystal and each strained cell's atoms, and gives the stresses. Our own scripts combine them and fit the constants.", "caveats": ["Those differ slightly, which adds to the error of any difference between the runs, and can by itself fail a check."]}, "caution": "Some of these results are doubtful; see the notes after them.", "structure": {"cell": {"a": 8.715}, "sites": [["La", "12a", 0.375, 0, 0.25], ["S", "16c", 0.0744, 0.0744, 0.0744]], "relaxed_in": "HSE06", "starting_structure": "a measured one from the Crystallography Open Database"}, "values": {"bulk_modulus_in_HSE06_in_GPa": 84, "shear_modulus_in_HSE06_in_GPa": 22, "Young's_modulus_in_HSE06_in_GPa": 61}, "notes_on_the_results": {"notes": ["The DFT code strained the relaxed crystal in HSE06. Its stresses are corrected for a coarse k-mesh by runs of r²SCAN. r²SCAN has next to no gap there, so a second coarse mesh checks that correction.", "Elastic constants in GPa (atoms relaxed under strains of about 2%): C₁₁ = 105, C₁₂ = 73.5, C₄₄ = 27.8.", "A polycrystal, by Hill's mean: bulk modulus 83.8 GPa, shear modulus 22.0 GPa, Young's modulus 60.7 GPa, Poisson's ratio 0.38.", "A strain moves atoms by up to 0.10 Å, so a constant may depend on the strain's size.", "With 64 k-points on the coarse mesh in place of 32, the bulk and shear moduli are 83.9 and 22.3 GPa, and single strains' stiffnesses move by up to 2%.", "Held at HSE06's lattice and not its own, and with its atoms relaxed, r²SCAN gives a bulk modulus of 85.0 GPa and a shear modulus of 30.9 GPa."], "on_the_method": {"caveats": ["With 64 k-points on the coarse mesh in place of 32, the bulk and shear moduli are 83.9 and 22.3 GPa, and single strains' stiffnesses move by up to 2%."]}}, "run_times": {"this_calculation": ["r²SCAN relaxation in a fixed cell for the elastic constants, 3 runs (14 atoms, 8×8×8 k-mesh): from 25 s (3 steps) to 2.7 min (6 steps) on 16 vCPUs, summing to 5.1 min.", "HSE06 relaxation in a fixed cell for the elastic constants, 2 runs (14 atoms, 32 k-points, 6 steps): 3.6 to 13 min each on 16 vCPUs.", "r²SCAN single point for the elastic constants, 4 runs (14 atoms): from 15 s (32 k-points) to 20 s (4×4×4 k-mesh) on 4 vCPUs (Intel Xeon), summing to 70 s.", "r²SCAN single point for the elastic constants, 2 runs (14 atoms, 8×8×8 k-mesh): 14 to 16 s each on 16 vCPUs (AMD EPYC).", "HSE06 single point for the elastic constants, 2 runs (14 atoms, 4×4×4 k-mesh): 1.8 to 2.5 min each on 16 vCPUs (AMD EPYC).", "Together these used 7.2 vCPU-hours."]}}